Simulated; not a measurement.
{"formula": "YMnCo", "space_group": "Imma", "property": "magnetocrystalline anisotropy and orbital moments", "method": {"name": "r²SCAN with spin–orbit coupling, in the projected form, by second variation, summed by tetrahedra, without the spins' canting", "program": "dft", "known_error": "On 20 ferromagnetic metals in our tests, given their measured structures and orders, it had the measured easy direction for 16 and the anisotropy constant within a factor of two for 10, but another order can reverse its sign. r²SCAN has no unique form for spins that can tilt. On 60 random magnets with small cells, in the DFT code but with smearing, older PAW data and coarser k-meshes, the spin–orbit part in its multicollinear form, which we trust less, differed from the projected form's by a median of 21%, and had the other sign for 6."}, "notes": ["These values belong to the calculated collinear order, which may well not be the real one, and another order would have others.", "The anisotropy field is 2K/M, the magnetic hardness is √(K/μ₀M²), and the bound on the energy product is for a coercivity as large as that field.", "The anisotropy is for 0 K, and includes the dipolar energy. We haven't tested the orbital moments against measurements.", "The remaining notes are on the crystal's structure and ground state.", "r²SCAN puts the magnetic metals Cr, Fe and Co too low in energy beside many of their compounds, so one that has been made can seem unstable, most of all where that element is among its competing phases.", "r²SCAN can give a metal moments that are too large, or that the real one lacks, and can choose the wrong order.", "r²SCAN's large moments on Mn made several metals' volumes over 5% too large in our tests."], "values": {"anisotropy_constant_MJ_per_m3": 0.94, "anisotropy_energy_meV_per_magnetic_atom": 0.15, "easy_axis": "b", "hard_axis": "a", "direction_is_clear_of_the_k_point_error": true, "anisotropy_field_T": 2.6, "magnetic_hardness_parameter": 1.19, "bound_on_the_energy_product_kJ_per_m3": 165, "spin_magnetisation_T": 0.91, "orbital_moments_μB": {"spins along b": {"Y": -0.008, "Mn": 0.003, "Co": 0.076}, "spins along c": {"Y": -0.01, "Mn": 0.005, "Co": 0.076}}}, "structure": {"cell": {"a": 5.198, "b": 5.528, "c": 7.121}, "sites": [["Y", "4e", 0, 0.25, 0.6157], ["Mn", "4a", 0, 0, 0], ["Co", "4c", 0.25, 0.25, 0.25]], "relaxed_in": "r²SCAN", "starting_structure": "a calculated one from the Materials Project"}, "ground_state": {"method": "r²SCAN", "program": "dft", "energy_above_hull_meV_per_atom": 76, "magnetic_order": "ferromagnetic"}, "notes_on_the_results": {"notes": ["Spin–orbit coupling is added to the collinear state by second variation. In r²SCAN the spin moments within atomic spheres are Y −0.39, Mn 3.37, Co 1.60 μB. The magnetic atoms are taken to be those of Mn and Co.", "The easiest direction is b. Spins along c cost 0.149 meV per magnetic atom more, and along a, the hardest, 0.209. The barrier between the first two is K = 0.94 MJ/m³, to within about 0.02 from the k-points and how they are summed.", "In meV per magnetic atom, the energy along c less that along b is made of +0.127 from spin–orbit coupling in second variation with smearing, −0.001 from removing the smearing and +0.023 from the dipolar fields between the atoms (without a sample's shape). Half the change in each element's spin–orbit energy is Y +0.052, Mn +0.013, Co +0.061. That splits what two elements cause together equally between them, and would add up to the first part if second order were exact.", "Orbital moments are means over a site's atoms, projected on orthogonalised (Löwdin) atomic orbitals, in second variation, and positive where parallel to the atom's spin.", "The dipolar part is summed over the spin density of the run without spin–orbit coupling. It leaves out each atom's field on itself, taking an atom to be all the points that lie nearest to it.", "In its projected form, r²SCAN sees the spin density only along the direction that is being tested, so a tilt of the spins away from that direction has no exchange field. Symmetry lets the spins cant when they lie along some of these directions. The projected form leaves out the energy of that canting, which can exceed the whole anisotropy, and reverse its sign.", "The finest k-mesh has 2,744 points. The directions' energies are summed on it by tetrahedra, which have no smearing but converge more slowly with the k-mesh. The density, the spin and orbital moments and the elements' shares have a Gaussian smearing of 0.1 eV. The PAW data and the cutoff, of 561 eV, are the defaults of the DFT code."]}, "run_times": {"this_property": ["r²SCAN single point (6 atoms, 7×7×7 k-mesh, spin-polarised): 1.7 min on 4 vCPUs (Intel Xeon).", "NumPy and SciPy, dipolar sum over the spin density: 9 s on 4 vCPUs (Intel Xeon).", "r²SCAN single point with force-theorem magnetic anisotropy, continued from the converged state (6 atoms, 7×7×7 k-mesh, 14×14×14 k-mesh for the non-self-consistent bands, spin-polarised): 15 min on 4 vCPUs (Intel Xeon).", "Together these used 66 vCPU-minutes."]}}